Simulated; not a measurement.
{"material": "amorphous Ti₀.₉Sn₀.₁O₂ on GaN", "family": "amorphous insulators on GaN and silicon carbide", "design": {"channel": "GaN", "host": "Ti", "guest": "Sn", "share": 0.1, "nitrogen": 0}, "what": "one periodic stack of amorphous Ti₀.₉Sn₀.₁O₂ and GaN(0001), with two interfaces", "formula": "Ga120Sn4Ti33H18N120O83", "method": "Quenched from the melt with the learned potential PET-MAD, and partly relaxed in r²SCAN with the channel's inner planes held. The barriers use this stack's line-up, HSE06 edges for the channel, and dielectric-dependent PBE0 edges for the vibrating glass. The channel is two mirrored halves, whose backs are capped with hydrogen and face each other across a gap.", "check_against_measurements": {"summary": "Barriers for holes were compared with 18 photoemission values from three groups, mostly of simple oxides on GaN. A change of insulator within one group's values was 0.63 eV off, against 1.03 eV for predicting no change, but among the metal oxides alone it was hardly better than predicting no change. Barriers for electrons failed the same check (1.6 eV off, no better than no change), and oxynitrides, the interface's own dipole and the other properties are unchecked.", "properties": {"barrier for holes": {"bar": "missed, with an error in a change of 0.63 eV, where 0.5 was allowed and predicting no change gives 1.03", "least_change_taken_as_resolved": "0.65 eV"}}, "failed": {"barrier for electrons": "an error in a change of 1.63 eV, against a bar of 0.50 and 1.60 for predicting no change"}}, "known_limit": "Against 12 measured cases on GaN and SiC, ten of this method's conduction edges were within about 0.8 eV, as often high as low. MgO's was about 3 eV too low, and that of an oxide of Al and Ti 1.5 eV too high. So a change in the barrier for electrons between insulators was no better than predicting none.", "caveats": ["By our own rule, a cell is partly crystallised if its cations' strongest Bragg peak is over half a perfect crystal's. Glassy ones have 0.15 to 0.4 of it, and some lie between.", "The hybrid's gaps of these glasses can miss those of real films by about 2 eV either way. Silica's is 9.9 eV against a measured 8.9 (Afanas'ev and Stesmans, 2000), and MgO's barriers on GaN are 2.3 eV for holes and 0.1 for electrons, against a measured 1.2 and 2.8 (Supardan and colleagues, 2019)."], "against_photoemission": "This very pair wasn't compared. In the check's TiO₂ on GaN, the insulator's conduction edge over the channel's valence edge is 0.53 eV above one group's measured value, and the barrier for holes is 0.34 eV above one group's measured value. This design may miss by another amount.", "quench_ps": 13.8, "partly_crystallised": false, "strongest_bragg_peak_of_the_cations": 0.229, "barriers_ev": {"electrons": 0.71, "holes": 0.827}, "r2scan_gap_at_one_k_point_ev": 2.354, "largest_force_left_ev_angstrom": 0.073, "structure_from_learned_potential": {"lattice_angstrom": [[9.567, 5.524, 0.0], [-9.567, 5.524, 0.0], [0.0, 0.0, 45.862]], "sites_fractional": [["Ga", 0.9941, 0.4989, 0.612], ["Ga", 0.1606, 0.8317, 0.6129], ["Ga", 0.9963, 0.9993, 0.6135], ["Ga", 0.1576, 0.3311, 0.612], ["Ga", 0.3306, 0.6673, 0.6122], ["Ga", 0.3279, 0.1643, 0.6101], ["Ga", 0.4944, 0.4976, 0.6132], ["Ga", 0.6639, 0.8337, 0.6118], ["Ga", 0.4956, 0.9995, 0.6085], ["Ga", 0.6597, 0.3324, 0.6107], ["Ga", 0.8294, 0.6686, 0.613], ["Ga", 0.8276, 0.1673, 0.6084], ["N", 0.1628, 0.6653, 0.5987], ["N", 0.3269, 0.9957, 0.597], ["N", 0.1594, 0.1659, 0.5979], ["N", 0.3276, 0.4984, 0.5991], ["N", 0.4983, 0.8317, 0.597], ["N", 0.4934, 0.3327, 0.5974], ["N", 0.662, 0.6658, 0.5988], ["N", 0.8308, 0.9994, 0.5983], ["N", 0.6609, 0.167, 0.5956], ["N", 0.8283, 0.5016, 0.5985], ["N", 0.9949, 0.8335, 0.5979], ["N", 0.9946, 0.3354, 0.5965], ["Ga", 0.1663, 0.6668, 0.5557], ["Ga", 0.3318, 0.9989, 0.5548], ["Ga", 0.1649, 0.1663, 0.5554], ["Ga", 0.3327, 0.4997, 0.5559], ["Ga", 0.5001, 0.8327, 0.5548], ["Ga", 0.4991, 0.3335, 0.5551], ["Ga", 0.6663, 0.6663, 0.5558], ["Ga", 0.8336, 0.9993, 0.5553], ["Ga", 0.666, 0.1671, 0.554], ["Ga", 0.833, 0.5006, 0.5556], ["Ga", 0.9994, 0.8335, 0.5556], ["Ga", 0.0001, 0.3344, 0.5546], ["N", 0.0, 0.5, 0.5412], ["N", 0.1667, 0.8333, 0.5412], ["N", 0.0, 0.0, 0.5412], ["N", 0.1667, 0.3333, 0.5412], ["N", 0.3333, 0.6667, 0.5412], ["N", 0.3333, 0.1667, 0.5412], ["N", 0.5, 0.5, 0.5412], ["N", 0.6667, 0.8333, 0.5412], ["N", 0.5, 0.0, 0.5412], ["N", 0.6667, 0.3333, 0.5412], ["N", 0.8333, 0.6667, 0.5412], ["N", 0.8333, 0.1667, 0.5412], ["Ga", 0.0, 0.5, 0.4985], ["Ga", 0.1667, 0.8333, 0.4985], ["Ga", 0.0, 0.0, 0.4985], ["Ga", 0.1667, 0.3333, 0.4985], ["Ga", 0.3333, 0.6667, 0.4985], ["Ga", 0.3333, 0.1667, 0.4985], ["Ga", 0.5, 0.5, 0.4985], ["Ga", 0.6667, 0.8333, 0.4985], ["Ga", 0.5, 0.0, 0.4985], ["Ga", 0.6667, 0.3333, 0.4985], ["Ga", 0.8333, 0.6667, 0.4985], ["Ga", 0.8333, 0.1667, 0.4985], ["N", 0.1667, 0.6667, 0.4846], ["N", 0.3333, 1.0, 0.4846], ["N", 0.1667, 0.1667, 0.4846], ["N", 0.3333, 0.5, 0.4846], ["N", 0.5, 0.8333, 0.4846], ["N", 0.5, 0.3333, 0.4846], ["N", 0.6667, 0.6667, 0.4846], ["N", 0.8333, 1.0, 0.4846], ["N", 0.6667, 0.1667, 0.4846], ["N", 0.8333, 0.5, 0.4846], ["N", 0.0, 0.8333, 0.4846], ["N", 1.0, 0.3333, 0.4846], ["Ga", 0.1667, 0.6667, 0.4419], ["Ga", 0.3333, 1.0, 0.4419], ["Ga", 0.1667, 0.1667, 0.4419], ["Ga", 0.3333, 0.5, 0.4419], ["Ga", 0.5, 0.8333, 0.4419], ["Ga", 0.5, 0.3333, 0.4419], ["Ga", 0.6667, 0.6667, 0.4419], ["Ga", 0.8333, 1.0, 0.4419], ["Ga", 0.6667, 0.1667, 0.4419], ["Ga", 0.8333, 0.5, 0.4419], ["Ga", 0.0, 0.8333, 0.4419], ["Ga", 1.0, 0.3333, 0.4419], ["N", 0.0, 0.5, 0.4279], ["N", 0.1667, 0.8333, 0.4279], ["N", 0.0, 0.0, 0.4279], ["N", 0.1667, 0.3333, 0.4279], ["N", 0.3333, 0.6667, 0.4279], ["N", 0.3333, 0.1667, 0.4279], ["N", 0.5, 0.5, 0.4279], ["N", 0.6667, 0.8333, 0.4279], ["N", 0.5, 0.0, 0.4279], ["N", 0.6667, 0.3333, 0.4279], ["N", 0.8333, 0.6667, 0.4279], ["N", 0.8333, 0.1667, 0.4279], ["Ga", 0.0, 0.5, 0.3853], ["Ga", 0.1667, 0.8333, 0.3853], ["Ga", 0.0, 0.0, 0.3853], ["Ga", 0.1667, 0.3333, 0.3853], ["Ga", 0.3333, 0.6667, 0.3853], ["Ga", 0.3333, 0.1667, 0.3853], ["Ga", 0.5, 0.5, 0.3853], ["Ga", 0.6667, 0.8333, 0.3853], ["Ga", 0.5, 0.0, 0.3853], ["Ga", 0.6667, 0.3333, 0.3853], ["Ga", 0.8333, 0.6667, 0.3853], ["Ga", 0.8333, 0.1667, 0.3853], ["N", 0.1667, 0.6667, 0.3713], ["N", 0.3333, 1.0, 0.3713], ["N", 0.1667, 0.1667, 0.3713], ["N", 0.3333, 0.5, 0.3713], ["N", 0.5, 0.8333, 0.3713], ["N", 0.5, 0.3333, 0.3713], ["N", 0.6667, 0.6667, 0.3713], ["N", 0.8333, 1.0, 0.3713], ["N", 0.6667, 0.1667, 0.3713], ["N", 0.8333, 0.5, 0.3713], ["N", 0.0, 0.8333, 0.3713], ["N", 1.0, 0.3333, 0.3713], ["H", 0.3333, 1.0, 0.3491], ["H", 0.1667, 0.1667, 0.3491], ["H", 0.3333, 0.5, 0.3491], ["H", 0.5, 0.8333, 0.3491], ["H", 0.6667, 0.6667, 0.3491], ["H", 0.6667, 0.1667, 0.3491], ["H", 0.8333, 0.5, 0.3491], ["H", 0.0, 0.8333, 0.3491], ["H", 1.0, 0.3333, 0.3491], ["Ga", 0.0009, 0.4986, 0.0021], ["Ga", 0.1606, 0.8306, 0.9985], ["Ga", 0.9998, 0.0001, 0.0011], ["Ga", 0.1673, 0.3334, 0.9996], ["Ga", 0.3342, 0.6679, 0.0011], ["Ga", 0.3308, 0.161, 0.9989], ["Ga", 0.5051, 0.498, 0.9958], ["Ga", 0.6687, 0.8341, 0.0027], ["Ga", 0.4999, 0.0019, 0.001], ["Ga", 0.6683, 0.3327, 0.0019], ["Ga", 0.8314, 0.6634, 0.0017], ["Ga", 0.8346, 0.1658, 0.0002], ["N", 0.1678, 0.6688, 0.0142], ["N", 0.329, 0.9944, 0.0137], ["N", 0.1689, 0.1669, 0.0139], ["N", 0.3383, 0.5001, 0.0119], ["N", 0.5018, 0.8358, 0.0148], ["N", 0.4966, 0.3304, 0.0128], ["N", 0.6639, 0.6631, 0.0139], ["N", 0.8345, 0.9999, 0.0151], ["N", 0.6681, 0.1658, 0.0143], ["N", 0.8339, 0.499, 0.0155], ["N", 0.9975, 0.8324, 0.0144], ["N", 0.0013, 0.3332, 0.0146], ["Ga", 0.1671, 0.6678, 0.0566], ["Ga", 0.3323, 0.999, 0.0563], ["Ga", 0.1674, 0.1669, 0.0563], ["Ga", 0.3347, 0.4997, 0.0555], ["Ga", 0.5002, 0.8339, 0.057], ["Ga", 0.4988, 0.3333, 0.0558], ["Ga", 0.6656, 0.6652, 0.0565], ["Ga", 0.8339, 0.0003, 0.0571], ["Ga", 0.6672, 0.1664, 0.0568], ["Ga", 0.8335, 0.4999, 0.0574], ["Ga", 0.0002, 0.8334, 0.0567], ["Ga", 0.0004, 0.3331, 0.0568], ["N", 0.0, 0.5, 0.0706], ["N", 0.1667, 0.8333, 0.0706], ["N", 0.0, 0.0, 0.0706], ["N", 0.1667, 0.3333, 0.0706], ["N", 0.3333, 0.6667, 0.0706], ["N", 0.3333, 0.1667, 0.0706], ["N", 0.5, 0.5, 0.0706], ["N", 0.6667, 0.8333, 0.0706], ["N", 0.5, 0.0, 0.0706], ["N", 0.6667, 0.3333, 0.0706], ["N", 0.8333, 0.6667, 0.0706], ["N", 0.8333, 0.1667, 0.0706], ["Ga", 0.0, 0.5, 0.1133], ["Ga", 0.1667, 0.8333, 0.1133], ["Ga", 0.0, 0.0, 0.1133], ["Ga", 0.1667, 0.3333, 0.1133], ["Ga", 0.3333, 0.6667, 0.1133], ["Ga", 0.3333, 0.1667, 0.1133], ["Ga", 0.5, 0.5, 0.1133], ["Ga", 0.6667, 0.8333, 0.1133], ["Ga", 0.5, 0.0, 0.1133], ["Ga", 0.6667, 0.3333, 0.1133], ["Ga", 0.8333, 0.6667, 0.1133], ["Ga", 0.8333, 0.1667, 0.1133], ["N", 0.1667, 0.6667, 0.1272], ["N", 0.3333, 1.0, 0.1272], ["N", 0.1667, 0.1667, 0.1272], ["N", 0.3333, 0.5, 0.1272], ["N", 0.5, 0.8333, 0.1272], ["N", 0.5, 0.3333, 0.1272], ["N", 0.6667, 0.6667, 0.1272], ["N", 0.8333, 1.0, 0.1272], ["N", 0.6667, 0.1667, 0.1272], ["N", 0.8333, 0.5, 0.1272], ["N", 0.0, 0.8333, 0.1272], ["N", 1.0, 0.3333, 0.1272], ["Ga", 0.1667, 0.6667, 0.1699], ["Ga", 0.3333, 1.0, 0.1699], ["Ga", 0.1667, 0.1667, 0.1699], ["Ga", 0.3333, 0.5, 0.1699], ["Ga", 0.5, 0.8333, 0.1699], ["Ga", 0.5, 0.3333, 0.1699], ["Ga", 0.6667, 0.6667, 0.1699], ["Ga", 0.8333, 1.0, 0.1699], ["Ga", 0.6667, 0.1667, 0.1699], ["Ga", 0.8333, 0.5, 0.1699], ["Ga", 0.0, 0.8333, 0.1699], ["Ga", 1.0, 0.3333, 0.1699], ["N", 0.0, 0.5, 0.1838], ["N", 0.1667, 0.8333, 0.1838], ["N", 0.0, 0.0, 0.1838], ["N", 0.1667, 0.3333, 0.1838], ["N", 0.3333, 0.6667, 0.1838], ["N", 0.3333, 0.1667, 0.1838], ["N", 0.5, 0.5, 0.1838], ["N", 0.6667, 0.8333, 0.1838], ["N", 0.5, 0.0, 0.1838], ["N", 0.6667, 0.3333, 0.1838], ["N", 0.8333, 0.6667, 0.1838], ["N", 0.8333, 0.1667, 0.1838], ["Ga", 0.0, 0.5, 0.2265], ["Ga", 0.1667, 0.8333, 0.2265], ["Ga", 0.0, 0.0, 0.2265], ["Ga", 0.1667, 0.3333, 0.2265], ["Ga", 0.3333, 0.6667, 0.2265], ["Ga", 0.3333, 0.1667, 0.2265], ["Ga", 0.5, 0.5, 0.2265], ["Ga", 0.6667, 0.8333, 0.2265], ["Ga", 0.5, 0.0, 0.2265], ["Ga", 0.6667, 0.3333, 0.2265], ["Ga", 0.8333, 0.6667, 0.2265], ["Ga", 0.8333, 0.1667, 0.2265], ["N", 0.1667, 0.6667, 0.2405], ["N", 0.3333, 1.0, 0.2405], ["N", 0.1667, 0.1667, 0.2405], ["N", 0.3333, 0.5, 0.2405], ["N", 0.5, 0.8333, 0.2405], ["N", 0.5, 0.3333, 0.2405], ["N", 0.6667, 0.6667, 0.2405], ["N", 0.8333, 1.0, 0.2405], ["N", 0.6667, 0.1667, 0.2405], ["N", 0.8333, 0.5, 0.2405], ["N", 0.0, 0.8333, 0.2405], ["N", 1.0, 0.3333, 0.2405], ["H", 0.3333, 1.0, 0.2627], ["H", 0.1667, 0.1667, 0.2627], ["H", 0.3333, 0.5, 0.2627], ["H", 0.5, 0.8333, 0.2627], ["H", 0.6667, 0.6667, 0.2627], ["H", 0.6667, 0.1667, 0.2627], ["H", 0.8333, 0.5, 0.2627], ["H", 0.0, 0.8333, 0.2627], ["H", 1.0, 0.3333, 0.2627], ["Ti", 0.1542, 0.2922, 0.713], ["Ti", 0.4083, 0.9498, 0.8223], ["O", 0.1432, 0.9777, 0.7518], ["O", 0.3654, 0.2408, 0.767], ["O", 0.4947, 0.4936, 0.6527], ["O", 0.0054, 0.8276, 0.8044], ["O", 0.6734, 0.5775, 0.9014], ["O", 0.2817, 0.9725, 0.6999], ["O", 0.3216, 0.1156, 0.9593], ["O", 0.1424, 0.6901, 0.7064], ["O", 0.1516, 0.3202, 0.9599], ["Ti", 0.5366, 0.8495, 0.8802], ["O", 0.7117, 0.9463, 0.8053], ["Ti", 0.236, 0.7997, 0.8887], ["O", 0.7808, 0.924, 0.7147], ["O", 0.5482, 0.506, 0.9549], ["Ti", 0.3504, 0.6373, 0.785], ["O", 0.0939, 0.4358, 0.7017], ["O", 0.1318, 0.8221, 0.6523], ["O", 0.5011, 0.0032, 0.96], ["O", 0.9687, 0.2512, 0.9049], ["O", 0.5411, 0.7101, 0.7738], ["Ti", 0.652, 0.6764, 0.7443], ["O", 0.1276, 0.3, 0.751], ["O", 0.8203, 0.6481, 0.9613], ["Ti", 0.5122, 0.3136, 0.7411], ["O", 0.1888, 0.1569, 0.701], ["Sn", 0.6864, 0.7013, 0.9349], ["O", 0.5276, 0.4979, 0.7418], ["O", 0.9047, 0.8043, 0.9169], ["O", 0.4729, 0.1225, 0.7409], ["Ti", 0.2553, 0.6062, 0.7107], ["Ti", 0.8464, 0.5231, 0.7497], ["O", 0.9785, 0.4928, 0.6532], ["O", 0.2327, 0.8652, 0.8526], ["Ti", 0.3097, 0.0575, 0.7687], ["O", 0.1771, 0.4766, 0.8003], ["O", 0.3154, 0.6902, 0.8737], ["Ti", 0.9731, 0.6357, 0.9418], ["Ti", 0.8696, 0.4032, 0.8328], ["O", 0.8574, 0.1752, 0.7559], ["O", 0.2058, 0.3572, 0.8641], ["O", 0.7023, 0.6657, 0.8145], ["O", 0.5551, 0.084, 0.8007], ["O", 0.1071, 0.818, 0.9584], ["O", 0.8696, 0.526, 0.8013], ["Ti", 0.0775, 0.1811, 0.8731], ["O", 0.7979, 0.52, 0.8533], ["O", 0.0084, 0.0164, 0.9607], ["O", 0.3617, 0.705, 0.6519], ["O", 0.8584, 0.1575, 0.9613], ["Ti", 0.7894, 0.095, 0.7195], ["O", 0.7952, 0.2638, 0.6981], ["Sn", 0.9844, 0.6548, 0.6767], ["O", 0.6559, 0.6662, 0.7015], ["Ti", 0.7163, 0.0905, 0.7879], ["Ti", 0.1134, 0.9231, 0.8351], ["O", 0.6384, 0.3056, 0.6501], ["O", 0.9041, 0.1134, 0.8572], ["O", 0.9522, 0.7758, 0.8571], ["Ti", 0.6656, 0.1818, 0.6688], ["O", 0.2842, 0.0136, 0.8089], ["O", 0.2339, 0.9665, 0.9095], ["O", 0.8308, 0.677, 0.6541], ["Ti", 0.1566, 0.8594, 0.725], ["O", 0.4184, 0.6048, 0.8225], ["O", 0.5037, 0.3293, 0.7012], ["O", 0.5176, 0.2346, 0.9149], ["O", 0.6157, 0.9861, 0.7522], ["O", 0.3555, 0.7024, 0.9616], ["O", 0.1052, 0.3197, 0.6504], ["O", 0.9865, 0.9822, 0.6546], ["O", 0.5164, 0.0011, 0.6488], ["O", 0.1266, 0.0769, 0.8503], ["O", 0.0381, 0.4954, 0.8482], ["O", 0.8733, 0.274, 0.8044], ["Ti", 0.0721, 0.9484, 0.9302], ["O", 0.9631, 0.1779, 0.6996], ["Ti", 0.4036, 0.0662, 0.9319], ["O", 0.2895, 0.126, 0.6485], ["O", 0.8625, 0.5487, 0.7113], ["Ti", 0.6099, 0.7554, 0.8173], ["Ti", 0.0077, 0.1876, 0.9407], ["O", 0.986, 0.4736, 0.7563], ["Ti", 0.17, 0.021, 0.6748], ["O", 0.6655, 0.8423, 0.6539], ["Sn", 0.822, 0.8335, 0.68], ["Ti", 0.8098, 0.1628, 0.8818], ["Ti", 0.4993, 0.4853, 0.6911], ["Ti", 0.9736, 0.3236, 0.6728], ["O", 0.0002, 0.8358, 0.6996], ["O", 0.6256, 0.7944, 0.8565], ["O", 0.5419, 0.7412, 0.9144], ["Ti", 0.851, 0.6271, 0.8853], ["O", 0.6754, 0.0065, 0.9001], ["O", 0.0841, 0.1031, 0.9103], ["O", 0.8123, 0.1838, 0.6482], ["O", 0.273, 0.6019, 0.7485], ["O", 0.685, 0.3693, 0.7557], ["O", 0.8007, 0.6706, 0.7568], ["Sn", 0.2326, 0.5264, 0.8449], ["Ti", 0.8635, 0.6671, 0.8203], ["O", 0.3286, 0.47, 0.7024], ["O", 0.3567, 0.7866, 0.8031], ["Ti", 0.6377, 0.4064, 0.9313], ["O", 0.06, 0.6849, 0.9025], ["O", 0.0092, 0.5275, 0.9626], ["Ti", 0.0197, 0.3538, 0.7736], ["O", 0.8274, 0.4928, 0.9164], ["O", 0.6596, 0.8314, 0.9621], ["O", 0.602, 0.026, 0.6977], ["O", 0.4267, 0.7829, 0.7066], ["O", 0.6703, 0.3375, 0.9624], ["Ti", 0.471, 0.9595, 0.7306], ["O", 0.4026, 0.8827, 0.9124], ["Ti", 0.5069, 0.8491, 0.6694], ["O", 0.5032, 0.9606, 0.8547], ["O", 0.3018, 0.8739, 0.7513], ["O", 0.7627, 0.2677, 0.8596], ["Ti", 0.4948, 0.8364, 0.9431]]}, "structure_after_r2scan": {"lattice_angstrom": [[9.567, 5.524, 0.0], [-9.567, 5.524, 0.0], [0.0, 0.0, 45.862]], "sites_fractional": [["Ga", 0.9969, 0.5002, 0.6121], ["Ga", 0.1633, 0.833, 0.6127], ["Ga", 0.9992, 0.0005, 0.6133], ["Ga", 0.1607, 0.3325, 0.6119], ["Ga", 0.3337, 0.6689, 0.6124], ["Ga", 0.3306, 0.1654, 0.6098], ["Ga", 0.4979, 0.4992, 0.6133], ["Ga", 0.6667, 0.8346, 0.6118], ["Ga", 0.4987, 0.0009, 0.6089], ["Ga", 0.6625, 0.3335, 0.6108], ["Ga", 0.8323, 0.6696, 0.6132], ["Ga", 0.8305, 0.1688, 0.6086], ["N", 0.1657, 0.6663, 0.5987], ["N", 0.33, 0.9968, 0.5971], ["N", 0.1621, 0.167, 0.5978], ["N", 0.3311, 0.5001, 0.5992], ["N", 0.5011, 0.8333, 0.5971], ["N", 0.4964, 0.3342, 0.5975], ["N", 0.6651, 0.6672, 0.5988], ["N", 0.8333, 0.0008, 0.5983], ["N", 0.6637, 0.1683, 0.5958], ["N", 0.831, 0.5028, 0.5985], ["N", 0.9974, 0.8345, 0.5978], ["N", 0.9972, 0.3366, 0.5966], ["Ga", 0.1667, 0.6668, 0.5558], ["Ga", 0.3323, 0.9989, 0.5549], ["Ga", 0.1652, 0.1665, 0.5554], ["Ga", 0.3332, 0.5, 0.556], ["Ga", 0.5004, 0.8329, 0.5549], ["Ga", 0.4996, 0.3338, 0.5552], ["Ga", 0.6668, 0.6665, 0.5558], ["Ga", 0.8338, 0.9996, 0.5554], ["Ga", 0.6662, 0.1671, 0.5542], ["Ga", 0.8334, 0.5009, 0.5556], ["Ga", 0.9996, 0.8336, 0.5556], ["Ga", 0.0003, 0.3346, 0.5547], ["N", 0.0, 0.5, 0.5412], ["N", 0.1667, 0.8333, 0.5412], ["N", 0.0, 0.0, 0.5412], ["N", 0.1667, 0.3333, 0.5412], ["N", 0.3333, 0.6667, 0.5412], ["N", 0.3333, 0.1667, 0.5412], ["N", 0.5, 0.5, 0.5412], ["N", 0.6667, 0.8333, 0.5412], ["N", 0.5, 0.0, 0.5412], ["N", 0.6667, 0.3333, 0.5412], ["N", 0.8333, 0.6667, 0.5412], ["N", 0.8333, 0.1667, 0.5412], ["Ga", 0.0, 0.5, 0.4985], ["Ga", 0.1667, 0.8333, 0.4985], ["Ga", 0.0, 0.0, 0.4985], ["Ga", 0.1667, 0.3333, 0.4985], ["Ga", 0.3333, 0.6667, 0.4985], ["Ga", 0.3333, 0.1667, 0.4985], ["Ga", 0.5, 0.5, 0.4985], ["Ga", 0.6667, 0.8333, 0.4985], ["Ga", 0.5, 0.0, 0.4985], ["Ga", 0.6667, 0.3333, 0.4985], ["Ga", 0.8333, 0.6667, 0.4985], ["Ga", 0.8333, 0.1667, 0.4985], ["N", 0.1667, 0.6667, 0.4846], ["N", 0.3333, 1.0, 0.4846], ["N", 0.1667, 0.1667, 0.4846], ["N", 0.3333, 0.5, 0.4846], ["N", 0.5, 0.8333, 0.4846], ["N", 0.5, 0.3333, 0.4846], ["N", 0.6667, 0.6667, 0.4846], ["N", 0.8333, 1.0, 0.4846], ["N", 0.6667, 0.1667, 0.4846], ["N", 0.8333, 0.5, 0.4846], ["N", 0.0, 0.8333, 0.4846], ["N", 1.0, 0.3333, 0.4846], ["Ga", 0.1667, 0.6667, 0.4419], ["Ga", 0.3333, 1.0, 0.4419], ["Ga", 0.1667, 0.1667, 0.4419], ["Ga", 0.3333, 0.5, 0.4419], ["Ga", 0.5, 0.8333, 0.4419], ["Ga", 0.5, 0.3333, 0.4419], ["Ga", 0.6667, 0.6667, 0.4419], ["Ga", 0.8333, 1.0, 0.4419], ["Ga", 0.6667, 0.1667, 0.4419], ["Ga", 0.8333, 0.5, 0.4419], ["Ga", 0.0, 0.8333, 0.4419], ["Ga", 1.0, 0.3333, 0.4419], ["N", 0.0, 0.5, 0.4279], ["N", 0.1667, 0.8333, 0.4279], ["N", 0.0, 0.0, 0.4279], ["N", 0.1667, 0.3333, 0.4279], ["N", 0.3333, 0.6667, 0.4279], ["N", 0.3333, 0.1667, 0.4279], ["N", 0.5, 0.5, 0.4279], ["N", 0.6667, 0.8333, 0.4279], ["N", 0.5, 0.0, 0.4279], ["N", 0.6667, 0.3333, 0.4279], ["N", 0.8333, 0.6667, 0.4279], ["N", 0.8333, 0.1667, 0.4279], ["Ga", 0.0, 0.5, 0.3853], ["Ga", 0.1667, 0.8333, 0.3853], ["Ga", 0.0, 0.0, 0.3853], ["Ga", 0.1667, 0.3333, 0.3853], ["Ga", 0.3333, 0.6667, 0.3853], ["Ga", 0.3333, 0.1667, 0.3853], ["Ga", 0.5, 0.5, 0.3853], ["Ga", 0.6667, 0.8333, 0.3853], ["Ga", 0.5, 0.0, 0.3853], ["Ga", 0.6667, 0.3333, 0.3853], ["Ga", 0.8333, 0.6667, 0.3853], ["Ga", 0.8333, 0.1667, 0.3853], ["N", 0.1667, 0.6667, 0.3713], ["N", 0.3333, 1.0, 0.3713], ["N", 0.1667, 0.1667, 0.3713], ["N", 0.3333, 0.5, 0.3713], ["N", 0.5, 0.8333, 0.3713], ["N", 0.5, 0.3333, 0.3713], ["N", 0.6667, 0.6667, 0.3713], ["N", 0.8333, 1.0, 0.3713], ["N", 0.6667, 0.1667, 0.3713], ["N", 0.8333, 0.5, 0.3713], ["N", 0.0, 0.8333, 0.3713], ["N", 1.0, 0.3333, 0.3713], ["H", 0.3333, 1.0, 0.3491], ["H", 0.1667, 0.1667, 0.3491], ["H", 0.3333, 0.5, 0.3491], ["H", 0.5, 0.8333, 0.3491], ["H", 0.6667, 0.6667, 0.3491], ["H", 0.6667, 0.1667, 0.3491], ["H", 0.8333, 0.5, 0.3491], ["H", 0.0, 0.8333, 0.3491], ["H", 1.0, 0.3333, 0.3491], ["Ga", 0.003, 0.4992, 0.0022], ["Ga", 0.1632, 0.8311, 0.9987], ["Ga", 0.0023, 0.0005, 0.001], ["Ga", 0.1699, 0.3337, 0.9996], ["Ga", 0.3358, 0.6678, 0.0009], ["Ga", 0.3334, 0.1615, 0.9988], ["Ga", 0.5078, 0.4985, 0.9957], ["Ga", 0.671, 0.8342, 0.0026], ["Ga", 0.5024, 0.0018, 0.0009], ["Ga", 0.6707, 0.3333, 0.0016], ["Ga", 0.834, 0.664, 0.0017], ["Ga", 0.8379, 0.1664, 0.9997], ["N", 0.1702, 0.6695, 0.0142], ["N", 0.3318, 0.9952, 0.0137], ["N", 0.1712, 0.167, 0.0139], ["N", 0.3407, 0.5007, 0.0119], ["N", 0.5036, 0.8355, 0.0147], ["N", 0.4992, 0.3309, 0.0127], ["N", 0.6664, 0.6634, 0.014], ["N", 0.8369, 0.0004, 0.0149], ["N", 0.6709, 0.1661, 0.014], ["N", 0.8361, 0.4994, 0.0154], ["N", 0.0, 0.833, 0.0144], ["N", 0.0039, 0.3336, 0.0145], ["Ga", 0.1674, 0.668, 0.0566], ["Ga", 0.3326, 0.9991, 0.0563], ["Ga", 0.1677, 0.1669, 0.0563], ["Ga", 0.335, 0.4998, 0.0555], ["Ga", 0.5003, 0.8339, 0.0569], ["Ga", 0.4991, 0.3334, 0.0558], ["Ga", 0.6658, 0.6652, 0.0565], ["Ga", 0.8342, 0.0005, 0.057], ["Ga", 0.6676, 0.1665, 0.0566], ["Ga", 0.8337, 0.5, 0.0573], ["Ga", 0.0003, 0.8336, 0.0567], ["Ga", 0.0005, 0.3331, 0.0567], ["N", 0.0, 0.5, 0.0706], ["N", 0.1667, 0.8333, 0.0706], ["N", 0.0, 0.0, 0.0706], ["N", 0.1667, 0.3333, 0.0706], ["N", 0.3333, 0.6667, 0.0706], ["N", 0.3333, 0.1667, 0.0706], ["N", 0.5, 0.5, 0.0706], ["N", 0.6667, 0.8333, 0.0706], ["N", 0.5, 0.0, 0.0706], ["N", 0.6667, 0.3333, 0.0706], ["N", 0.8333, 0.6667, 0.0706], ["N", 0.8333, 0.1667, 0.0706], ["Ga", 0.0, 0.5, 0.1133], ["Ga", 0.1667, 0.8333, 0.1133], ["Ga", 0.0, 0.0, 0.1133], ["Ga", 0.1667, 0.3333, 0.1133], ["Ga", 0.3333, 0.6667, 0.1133], ["Ga", 0.3333, 0.1667, 0.1133], ["Ga", 0.5, 0.5, 0.1133], ["Ga", 0.6667, 0.8333, 0.1133], ["Ga", 0.5, 0.0, 0.1133], ["Ga", 0.6667, 0.3333, 0.1133], ["Ga", 0.8333, 0.6667, 0.1133], ["Ga", 0.8333, 0.1667, 0.1133], ["N", 0.1667, 0.6667, 0.1272], ["N", 0.3333, 1.0, 0.1272], ["N", 0.1667, 0.1667, 0.1272], ["N", 0.3333, 0.5, 0.1272], ["N", 0.5, 0.8333, 0.1272], ["N", 0.5, 0.3333, 0.1272], ["N", 0.6667, 0.6667, 0.1272], ["N", 0.8333, 1.0, 0.1272], ["N", 0.6667, 0.1667, 0.1272], ["N", 0.8333, 0.5, 0.1272], ["N", 0.0, 0.8333, 0.1272], ["N", 1.0, 0.3333, 0.1272], ["Ga", 0.1667, 0.6667, 0.1699], ["Ga", 0.3333, 1.0, 0.1699], ["Ga", 0.1667, 0.1667, 0.1699], ["Ga", 0.3333, 0.5, 0.1699], ["Ga", 0.5, 0.8333, 0.1699], ["Ga", 0.5, 0.3333, 0.1699], ["Ga", 0.6667, 0.6667, 0.1699], ["Ga", 0.8333, 1.0, 0.1699], ["Ga", 0.6667, 0.1667, 0.1699], ["Ga", 0.8333, 0.5, 0.1699], ["Ga", 0.0, 0.8333, 0.1699], ["Ga", 1.0, 0.3333, 0.1699], ["N", 0.0, 0.5, 0.1838], ["N", 0.1667, 0.8333, 0.1838], ["N", 0.0, 0.0, 0.1838], ["N", 0.1667, 0.3333, 0.1838], ["N", 0.3333, 0.6667, 0.1838], ["N", 0.3333, 0.1667, 0.1838], ["N", 0.5, 0.5, 0.1838], ["N", 0.6667, 0.8333, 0.1838], ["N", 0.5, 0.0, 0.1838], ["N", 0.6667, 0.3333, 0.1838], ["N", 0.8333, 0.6667, 0.1838], ["N", 0.8333, 0.1667, 0.1838], ["Ga", 0.0, 0.5, 0.2265], ["Ga", 0.1667, 0.8333, 0.2265], ["Ga", 0.0, 0.0, 0.2265], ["Ga", 0.1667, 0.3333, 0.2265], ["Ga", 0.3333, 0.6667, 0.2265], ["Ga", 0.3333, 0.1667, 0.2265], ["Ga", 0.5, 0.5, 0.2265], ["Ga", 0.6667, 0.8333, 0.2265], ["Ga", 0.5, 0.0, 0.2265], ["Ga", 0.6667, 0.3333, 0.2265], ["Ga", 0.8333, 0.6667, 0.2265], ["Ga", 0.8333, 0.1667, 0.2265], ["N", 0.1667, 0.6667, 0.2405], ["N", 0.3333, 1.0, 0.2405], ["N", 0.1667, 0.1667, 0.2405], ["N", 0.3333, 0.5, 0.2405], ["N", 0.5, 0.8333, 0.2405], ["N", 0.5, 0.3333, 0.2405], ["N", 0.6667, 0.6667, 0.2405], ["N", 0.8333, 1.0, 0.2405], ["N", 0.6667, 0.1667, 0.2405], ["N", 0.8333, 0.5, 0.2405], ["N", 0.0, 0.8333, 0.2405], ["N", 1.0, 0.3333, 0.2405], ["H", 0.3333, 1.0, 0.2627], ["H", 0.1667, 0.1667, 0.2627], ["H", 0.3333, 0.5, 0.2627], ["H", 0.5, 0.8333, 0.2627], ["H", 0.6667, 0.6667, 0.2627], ["H", 0.6667, 0.1667, 0.2627], ["H", 0.8333, 0.5, 0.2627], ["H", 0.0, 0.8333, 0.2627], ["H", 1.0, 0.3333, 0.2627], ["Ti", 0.1676, 0.3007, 0.7128], ["Ti", 0.4259, 0.9555, 0.8218], ["O", 0.1559, 0.985, 0.7518], ["O", 0.3818, 0.247, 0.7676], ["O", 0.5067, 0.5003, 0.6529], ["O", 0.0206, 0.8317, 0.8049], ["O", 0.6815, 0.5767, 0.9017], ["O", 0.2895, 0.9793, 0.6993], ["O", 0.33, 0.1189, 0.9592], ["O", 0.1537, 0.697, 0.7063], ["O", 0.1604, 0.3186, 0.9599], ["Ti", 0.5551, 0.8513, 0.8802], ["O", 0.7301, 0.952, 0.8055], ["Ti", 0.2472, 0.7957, 0.8887], ["O", 0.7957, 0.9358, 0.7132], ["O", 0.5543, 0.5068, 0.955], ["Ti", 0.3674, 0.6437, 0.7851], ["O", 0.1081, 0.4444, 0.7012], ["O", 0.1392, 0.8248, 0.6521], ["O", 0.5046, 0.9992, 0.9601], ["O", 0.9838, 0.253, 0.9049], ["O", 0.5575, 0.7163, 0.7744], ["Ti", 0.6649, 0.6772, 0.7453], ["O", 0.1448, 0.3091, 0.7508], ["O", 0.8278, 0.6493, 0.9613], ["Ti", 0.5271, 0.3182, 0.7415], ["O", 0.1989, 0.164, 0.7003], ["Sn", 0.6936, 0.6997, 0.9351], ["O", 0.5391, 0.5011, 0.7431], ["O", 0.9124, 0.8046, 0.9169], ["O", 0.4848, 0.1269, 0.7404], ["Ti", 0.2665, 0.6129, 0.7112], ["Ti", 0.8603, 0.5259, 0.7494], ["O", 0.9854, 0.4971, 0.6533], ["O", 0.2497, 0.8684, 0.8532], ["Ti", 0.3224, 0.0622, 0.7687], ["O", 0.1938, 0.4814, 0.8005], ["O", 0.3254, 0.6876, 0.8741], ["Ti", 0.9804, 0.6349, 0.9421], ["Ti", 0.8838, 0.407, 0.8331], ["O", 0.8742, 0.1809, 0.7564], ["O", 0.2218, 0.3605, 0.8643], ["O", 0.719, 0.6708, 0.8139], ["O", 0.5722, 0.0895, 0.8004], ["O", 0.1137, 0.8168, 0.9586], ["O", 0.8852, 0.5301, 0.8019], ["Ti", 0.094, 0.1841, 0.8733], ["O", 0.81, 0.5219, 0.8538], ["O", 0.0144, 0.0151, 0.9606], ["O", 0.3702, 0.7097, 0.6519], ["O", 0.8665, 0.1578, 0.9609], ["Ti", 0.8008, 0.1019, 0.7199], ["O", 0.8043, 0.2675, 0.6984], ["Sn", 0.9943, 0.6599, 0.6767], ["O", 0.6675, 0.672, 0.7024], ["Ti", 0.7354, 0.0971, 0.7882], ["Ti", 0.13, 0.9257, 0.8356], ["O", 0.647, 0.3092, 0.6502], ["O", 0.9232, 0.12, 0.8565], ["O", 0.9696, 0.7777, 0.8575], ["Ti", 0.6735, 0.1857, 0.669], ["O", 0.2984, 0.0158, 0.8088], ["O", 0.2441, 0.9641, 0.9104], ["O", 0.8385, 0.6807, 0.6543], ["Ti", 0.1681, 0.8664, 0.7248], ["O", 0.4348, 0.6136, 0.8231], ["O", 0.5153, 0.3361, 0.7016], ["O", 0.5259, 0.2336, 0.9142], ["O", 0.6335, 0.9946, 0.7522], ["O", 0.3566, 0.6978, 0.9612], ["O", 0.114, 0.3254, 0.6503], ["O", 0.9932, 0.9861, 0.6543], ["O", 0.5256, 0.0054, 0.6489], ["O", 0.1436, 0.0807, 0.8504], ["O", 0.053, 0.4983, 0.8482], ["O", 0.8893, 0.2797, 0.8047], ["Ti", 0.0809, 0.9479, 0.9302], ["O", 0.9766, 0.1891, 0.6998], ["Ti", 0.4116, 0.0673, 0.9321], ["O", 0.2978, 0.1303, 0.6483], ["O", 0.8733, 0.5507, 0.711], ["Ti", 0.6284, 0.7625, 0.8181], ["Ti", 0.017, 0.1862, 0.9409], ["O", 0.0012, 0.4787, 0.7564], ["Ti", 0.1771, 0.0269, 0.6745], ["O", 0.6722, 0.8443, 0.6538], ["Sn", 0.831, 0.8371, 0.6799], ["Ti", 0.8274, 0.1666, 0.8815], ["Ti", 0.5114, 0.4918, 0.6912], ["Ti", 0.9831, 0.3288, 0.6729], ["O", 0.0089, 0.8408, 0.6993], ["O", 0.6485, 0.7959, 0.8573], ["O", 0.5499, 0.7395, 0.9145], ["Ti", 0.8624, 0.6284, 0.8857], ["O", 0.6944, 0.0074, 0.8991], ["O", 0.0965, 0.1033, 0.9105], ["O", 0.8205, 0.1881, 0.6484], ["O", 0.2868, 0.6081, 0.749], ["O", 0.7003, 0.3704, 0.756], ["O", 0.8164, 0.6734, 0.7566], ["Sn", 0.2471, 0.528, 0.8447], ["Ti", 0.8793, 0.6712, 0.821], ["O", 0.3429, 0.4792, 0.7026], ["O", 0.3711, 0.794, 0.802], ["Ti", 0.6439, 0.4056, 0.9307], ["O", 0.0686, 0.6842, 0.9029], ["O", 0.0142, 0.5245, 0.9626], ["Ti", 0.0358, 0.3593, 0.7738], ["O", 0.8348, 0.4924, 0.9164], ["O", 0.6632, 0.8291, 0.9621], ["O", 0.6118, 0.0302, 0.698], ["O", 0.4392, 0.7881, 0.7068], ["O", 0.6751, 0.3372, 0.9622], ["Ti", 0.4855, 0.9644, 0.7311], ["O", 0.4174, 0.8845, 0.9114], ["Ti", 0.5153, 0.8526, 0.6696], ["O", 0.5197, 0.955, 0.8536], ["O", 0.3123, 0.8789, 0.7507], ["O", 0.7764, 0.2697, 0.8598], ["Ti", 0.497, 0.8319, 0.943]]}, "definitions": "The barrier for holes is the channel's valence edge less the insulator's, and that for electrons is the insulator's conduction edge less the channel's. By our own rule, the glass's valence edge passes over one filled level for every 20 anions, which in oxides usually puts it 0.2 to 0.7 eV under the highest, and with nitrogen can put it further. Its conduction edge passes over up to as many empty levels that are spread over fewer than ten atoms.", "run_times": ["r²SCAN and HSE06 on the channel's crystal (4 atoms): 11 s on 16 vCPUs (Intel Xeon).", "melt, quench and vibrations of the glass with PET-MAD, 6 runs (105 atoms): 926 to 996 s each on 4 vCPUs (Intel Xeon).", "r²SCAN relaxation of the glass in the DFT code, 6 runs (105 atoms): 192 to 433 s each on 16 vCPUs (AMD EPYC).", "levels of the glass in the DFT code, once with HSE06 and twice with dielectric-dependent PBE0, 6 runs (105 atoms): 382 to 717 s each on 16 vCPUs (AMD EPYC, Intel Xeon).", "melt and quench of the insulator on the channel with PET-MAD, 10 runs (288 atoms): 1,511 to 2,549 s each on 16 vCPUs (AMD EPYC).", "r²SCAN relaxation of the stack in the DFT code, 10 runs (378 atoms): 548 to 1,184 s each on 16 vCPUs (Intel Xeon)."]}